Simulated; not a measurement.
{"formula": "GdHS", "space_group": "P-6m2", "property": "refractive index and optical absorption", "method": {"name": "r²SCAN by independent particles, moved to HSE06's gap, without excitons, local fields, phonons or spin–orbit coupling", "program": "dft", "known_error": "We have no test on magnets, and in our tests on 54 other crystals with direct gaps over 1.2 eV, it missed the refractive index measured below the gap by 3% on average."}, "notes": ["In a magnet one shift for all transitions is crude, and those within an ion's own shell, which colour many such crystals, are missing. r²SCAN misplaces the f levels of Gd, so the transitions from or to them are unreliable.", "The onsets share the error of HSE06's gap. In our tests on 150 semiconductors to which it gave 1 to 4 eV, HSE06 missed the measured gap by 0.3 eV on average, and was up to about 1 eV too narrow in ionic ones.", "The remaining notes are on the crystal's structure and ground state.", "The gap in r²SCAN is typically 20 to 30% too narrow, by our tests.", "r²SCAN can choose the wrong magnetic order, or give one to a crystal that really has none."], "caution": "Some of these results are doubtful; see the notes after them.", "values": {"refractive_index_at_long_wavelengths": 2.63, "electronic_permittivity": 6.91, "refractive_index_at_589_nm": 2.79, "refractive_index_at_589_nm_by_polarisation": {"across c": 2.8, "along c": 2.76}, "birefringence_at_long_wavelengths": 0.025, "birefringence_at_589_nm": 0.045, "abbe_number": null, "onset_of_direct_absorption_at_1_per_μm_eV": 3.2, "onset_above_band_gap_eV": 0.7, "onset_of_direct_absorption_at_10_per_μm_eV": 3.66, "direct_absorption_at_589_nm_per_μm": 0, "efficiency_of_an_ideal_solar_cell_0.5_μm_thick_by_direct_absorption_percent": 2.1}, "structure": {"cell": {"a": 3.792, "c": 3.784}, "sites": [["Gd", "1a", 0, 0, 0], ["H", "1c", "1/3", "2/3", 0], ["S", "1f", "2/3", "1/3", 0.5]], "relaxed_in": "r²SCAN", "starting_structure": "a calculated one from the Open Quantum Materials Database"}, "ground_state": {"method": "r²SCAN", "program": "dft", "energy_above_hull_meV_per_atom": 0, "magnetic_order": "antiferromagnetic"}, "notes_on_the_results": {"notes": ["Every transition is moved up by 0.42 eV, which makes the least direct gap 3.19 eV, as in HSE06. The band gap in HSE06 is 2.50 eV, and without phonons nothing is absorbed between the two.", "The transition across r²SCAN's least direct gap is allowed: its Kane energy 2|p|²/m is 8.94 eV, as a mean over polarisations (13 across c and 0.00 along c). That is summed over the 2 transitions within about 0.03 eV of the lowest.", "Some polarisation reaches 1 per μm at 3.19 eV, and at 3.60 eV all of them do, a spread of 0.42 eV. By axis, it is first reached at 3.19 eV across c and 3.60 eV along c.", "Up to 10 eV, the mean ε₂, smoothed by 0.1 eV, has peaks of 11 at 5.4 eV and 10 at 6.9 eV.", "The mean index rises by 0.1370 from 656 to 486 nm, for an Abbe number of 13.1, which doesn't count, since with phonons the crystal would absorb some of that light across its indirect gap.", "Sunlight (AM1.5G) offers 6.1 mA/cm² above the band gap of 2.50 eV, of which a film 500 nm thick on a mirror, with no reflection at its front, absorbs 1.1 by direct transitions. With only the radiative loss of a perfect absorber with that gap, a film's efficiency would be 2.1%. With so indirect a gap a real film also absorbs with a phonon's help, as silicon does, and could be far more efficient.", "The order of its spins splits polarisations that the given structure makes alike, so the spread of the onsets is unsure, and the birefringence may owe something to that order."]}, "run_times": {"this_property": ["HSE06 single point with band energies (6 atoms, 64 k-points, bands at 1 k-point, spin-polarised): 17 s on 16 vCPUs (Intel Xeon).", "PBEsol+U single point (6 atoms, 32 k-points, spin-polarised): 6 s on 4 vCPUs (Intel Xeon).", "HSE06 single point (6 atoms, 64 k-points, spin-polarised): 10 s on 16 vCPUs (Intel Xeon).", "r²SCAN single point with independent-particle optics (6 atoms, 500 k-points, 70 bands, k·p interpolation between the k-points, spin-polarised): 1.7 min on 4 vCPUs (Intel Xeon).", "r²SCAN single point with independent-particle optics (6 atoms, 500 k-points, 1 k-point for the optics, 35 empty bands, spin-polarised): 57 s on 4 vCPUs (Intel Xeon).", "Together these used 18 vCPU-minutes."]}}